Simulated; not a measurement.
{"formula": "SrCa2YPt", "space_group": "P4/mmm", "property": "optical response and colour of a metal", "method": {"name": "r²SCAN", "program": "dft", "known_error": "In our tests on 21 metals, its reflectance near 633 nm missed the measured one by 4 percentage points in the median, but by 19 to 28 in copper, TiN and AuAl₂, and in an earlier test by 38 in VN."}, "notes": ["The spectrum is that of independent particles, without local fields or spin–orbit coupling. The free electrons' damping isn't calculated, but taken as 0.1 eV. The transitions between bands are smeared by 0.1 eV, and their lifetimes, which would smooth peaks and dips, are left out.", "A reflectance is a flat surface's at normal incidence, and the colour is that of its mirror reflection in daylight. They and ε are means over polarisations. The film is free-standing and has that mean ε, and the sunlight is AM1.5G. The sphere is far smaller than the wavelength, and a value for a range is a mean over photon energy. The dip is the lowest clear local minimum from 390 to 750 nm, and its place is only rough.", "The lowest plasmon is taken as the first energy at which ε₁ rises through zero with an ε₂ under 2, or under 5 if that zero is sharp. The strongest peak of energy loss can lie far higher."], "structure": {"cell": {"a": 5.762, "c": 5.467}, "sites": [["Sr", "1a", 0, 0, 0], ["Ca", "2e", 0, 0.5, 0.5], ["Y", "1c", 0.5, 0.5, 0], ["Pt", "1d", 0.5, 0.5, 0.5]], "relaxed_in": "r²SCAN", "starting_structure": "a calculated one from the Alexandria database"}, "values": {"unscreened_plasma_energy_of_free_electrons_eV": 2.64, "least_unscreened_plasma_energy_over_polarisations_eV": 2.45, "polarisation_of_plasmon_and_onset": "along c", "lowest_plasmon_eV": 7.89, "interband_onset_eV": null, "reflectance_percent": {"450 nm": 55, "550 nm": 59, "633 nm": 58, "650 nm": 57}, "permittivity_at_633_nm": {"ε1": -6.0, "ε2": 13}, "dip_in_reflectance": {"wavelength_nm": 670, "reflectance_percent": 56}, "interband_ε2": {"0.5 eV": 51, "0.75 eV": 35, "1 eV": 30, "1.25 eV": 23, "1.5 eV": 16, "2 eV": 13, "3 eV": 4.4, "5 eV": 2.7}, "plasmonic_quality_−ε1/ε2_at_633_nm": 0.46, "colour_CIELAB": {"L*": 81, "a*": 0, "b*": 5, "C*": 5}, "sunlight_absorbed_by_an_opaque_piece_percent": 41, "daylight_through_a_10_nm_film_percent": 42, "width_of_hyperbolic_range_eV": 0.0, "absorption_of_a_small_sphere_in_water_um2_per_um3": {"400 to 700 nm": 41, "700 to 1350 nm": 7.4}, "mean_interband_ε2_from_800_to_2500_nm": 29}, "ground_state": {"method": "r²SCAN", "program": "dft", "energy_above_hull_meV_per_atom": 84, "magnetic_order": "none"}, "notes_on_the_results": {"notes": ["The free electrons' plasma energy is 2.64 eV (2.4 across c and 3.0 along c). The plasmon is given for light polarised along c, where the crystal conducts best. That polarisation's ε₁ first rises through zero at 0.56 eV, but with an ε₂ of 37 that is too damped to count as a plasmon. The lowest zero that is sharp, or has little loss, is the plasmon at 7.89 eV. By axis, the lowest plasmons are: 7.52 eV (a zero at 4.33 eV is too damped) across c and 7.89 eV (a zero at 0.56 eV is too damped) along c.", "Up to 8 eV, the mean ε₂ of the transitions between bands has local peaks of 4.8 at 3.6 eV, 4.4 at 4.6 eV and 3.3 at 6.3 eV. For light polarised along c, the ε₂ of the transitions between bands is already over 1 at 0.3 eV, the lowest energy that is looked at, so no onset is given. A clear window, in which it stays under 1 just above the plasmon, is looked for only where the plasmon lies under 5 eV.", "At 633 nm, depending on the polarisation, it reflects 57% across c and 60% along c, a contrast of 2 points by the unrounded values.", "Between 0.5 and 5 eV, a small sphere of it in water absorbs with its most prominent peak at 3.16 eV, where its cross-section for each volume is 81 μm² per μm³ and ε is −2.2 + 3.1i for the polarisation that absorbs most. The sphere's plasmon needs ε₁ near −3.5 and a small ε₂.", "From 4.95 eV to 6.27 eV, ε₁ is negative for one polarisation and positive for another, and that is the widest of several such stretches. But to count as hyperbolic it has to be larger in size than ε₂ in both, and no such range is 0.05 eV wide. Within that stretch it comes nearest at 5.96 eV, where ε is 1.2 + 2.5i across c and −1.2 + 2.2i along c."]}, "run_times": {"this_property": ["r²SCAN single point with independent-particle optics (5 atoms, 320 k-points, 80-point k-mesh for the optics, 105 bands, k·p interpolation between the k-points): 28 s on 4 vCPUs (AMD EPYC)."]}}